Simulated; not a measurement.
{"formula": "BaSn2Bi", "space_group": "Cm", "property": "plasma frequency and Fermi velocity", "method": {"name": "r²SCAN+rVV10", "program": "The DFT code and BoltzTraP2 26.3.1", "known_error": "In our tests on 28 metals, its plasma frequencies missed the measured ones by 13% in the median and were mostly too high, most of all in the magnets Fe and FeSn, at 1.7 and 2.6 times the measured."}, "notes": ["BoltzTraP2 interpolated the bands from 2289 irreducible k-points. The sums over the Fermi surface are at 300 K, without spin–orbit coupling. The plasma frequency is Drude's, unscreened. All electrons are taken to have one mean free path λ, which isn't calculated. Correlations that make electrons heavier are left out."], "structure": {"cell": {"a": 12.665, "b": 7.304, "c": 11.951, "beta": 110.19}, "sites": [["Ba", "2a", 0, 0, 0], ["Ba", "2a", 0.1514, 0, 0.4636], ["Ba", "2a", 0.4155, 0, 0.2541], ["Ba", "2a", 0.572, 0, 0.7229], ["Sn", "2a", 0.6924, 0, 0.4942], ["Sn", "2a", 0.8811, 0, 0.2402], ["Sn", "4b", 0.1757, 0.296, 0.2406], ["Sn", "4b", 0.3182, 0.2161, 0.7429], ["Sn", "4b", 0.3933, 0.2964, 0.491], ["Bi", "2a", 0.0924, 0, 0.7355], ["Bi", "2a", 0.4906, 0, 0.988], ["Bi", "4b", 0.2472, 0.2548, 0.992]], "relaxed_in": "r²SCAN+rVV10", "starting_structure": "a calculated one from the Materials Project"}, "values": {"plasma_frequency_eV": 3.02, "rms_fermi_velocity_1e5_m_per_s": 5.12, "resistivity_times_mean_free_path_1e-16_ohm_m2": 30.5, "lowest_plasma_frequency_eV": 2.42, "highest_plasma_frequency_eV": 3.72, "resistivity_times_mean_free_path_along_best_axis_1e-16_ohm_m2": 22.2, "resistivity_times_mean_free_path_along_worst_axis_1e-16_ohm_m2": 42.0}, "ground_state": {"method": "r²SCAN+rVV10", "program": "dft", "energy_above_hull_meV_per_atom": 33, "magnetic_order": "none"}, "notes_on_the_results": {"notes": ["The plasma frequency is 3.72 eV normal to the ab plane, 2.75 along a and 2.42 along b, with a root mean square of 3.02. On their own k-mesh, these sums have 0.43 states per eV and atom at the Fermi level.", "The resistivity times λ is 22.2 × 10⁻¹⁶ Ω m² normal to the ab plane, 33.7 along a and 42.0 along b, with a harmonic mean of 30.5."]}, "run_times": {"this_property": ["r²SCAN+rVV10 single point with band energies, 10 runs (16 atoms, 98 k-points): from 27 s (bands at 50 k-points) to 4.1 min (bands at 1,145 k-points) on 16 vCPUs (AMD EPYC), summing to 21 min.", "BoltzTraP2, band interpolation and Boltzmann transport, 5 runs (16 atoms, 8 bands): from 2 s (50 irreducible k-points) to 21 s (2,289 irreducible k-points) on 4 vCPUs (Intel Xeon), summing to 35 s.", "Together these used 5.7 vCPU-hours."]}}